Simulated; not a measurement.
{"formula": "Cu2GeS3", "space_group": "Cc", "property": "point defect", "of": {"defect": "interstitial H"}, "method": {"name": "DD-RSH-CAM supercell at one k-point, with the atoms held where r²SCAN left them after a search in PBEsol, and corrected for its size", "program": "VASP 6.6.1, with our DFT code for the band gap and the permittivities, and pydefect 0.10.1 for the correction", "known_error": "Hydrogen's levels were 0.13 eV from measured ones on average in eight semiconductors."}, "notes": ["Those differ slightly, which adds to the error of any difference between the runs, and can by itself fail a check.", "Only its likeliest places were calculated, so a lower one may have been missed. Only the nearest neighbours are listed, so longer bonds may be left out.", "The remaining notes are on the crystal's structure and ground state.", "r²SCAN puts Cu's and Ag's filled d levels too high, so such a compound's gap is typically 0.6 to 1.1 eV too narrow, and can close."], "caution": "Some of these results are doubtful; see the notes after them.", "structure": {"cell": {"a": 6.423, "b": 11.211, "c": 6.443, "beta": 109.05}, "sites": [["Cu", "4a", 0, 0.0848, 0], ["Cu", "4a", 0.0043, 0.2521, 0.4993], ["Ge", "4a", 0.02, 0.4126, 0.0186], ["S", "4a", 0.3796, 0.0824, 0.1328], ["S", "4a", 0.3807, 0.2471, 0.6259], ["S", "4a", 0.384, 0.4155, 0.1243]], "relaxed_in": "r²SCAN", "starting_structure": "a calculated one from the Materials Project"}, "values": {"host_band_gap_eV": 1.5, "stable_charges": [1, -1], "transition_levels": [{"charges": "+1/-1", "above_valence_band_eV": 1.02, "below_conduction_band_eV": 0.47}]}, "ground_state": {"method": "r²SCAN", "program": "our DFT code", "energy_above_hull_meV_per_atom": 9, "magnetic_order": "none"}, "notes_on_the_results": {"notes": ["Charges from +1 to −1 were calculated, in a supercell of 48 atoms whose images lie 9.8 Å apart. There, at one mean-value k-point, away from Γ, VASP relaxed twelve defect structures with PBEsol, and then, with r²SCAN, the best at each charge that the defect held. A relaxation stops, often at its first step in the second functional, once it is predicted to gain under 4 meV more in the first or 8 meV in the second, and that gain is counted. One that runs out of steps may have up to 50 meV left. The size correction (after Kumagai and Oba) uses a static permittivity of 10.9 to 13.5 by axis, from our DFT code's perturbation theory with r²SCAN. That functional gives this crystal a direct gap of only 0.43 eV, so the permittivity is a rough one, from a coarse k-mesh that avoids the points of high symmetry.", "VASP then ran DD-RSH-CAM on three of the defect's structures and on the perfect cell, with the atoms held. Those are the states that were stable in r²SCAN or might become so, and the hybrid hasn't tested any other charge. The valence-band top is the perfect cell's highest level, moved by r²SCAN's step from its k-point to the true top, and the gap of 1.5 eV is DD-RSH-CAM's by our DFT code. DD-RSH-CAM's share of exact exchange falls from 100% at short range to 9% at long range, which is the inverse of the crystal's electronic permittivity, and is half way between at 0.4 Å. In our tests DD-RSH-CAM gives Cu₂O its measured gap, but makes those of CuCl, CuBr and CuI 0.5 to 0.8 eV too wide.", "As the Fermi level rises through the gap, the defect's charge goes from +1 to −1. (+1/−1) lies 1.02 eV above the valence-band top and 0.47 eV below the conduction-band bottom. It takes more than one electron at once (negative U), and there the charge 0 lies 0.39 eV higher.", "Counting from the valence-band top, the study from r²SCAN's energies, in HSE06's gap of 1.2 eV, has (+1/−1) at 0.79 eV. That puts (+1/−1) 0.41 eV below HSE06's conduction-band bottom.", "At a charge of +1, it has 1 S at 1.36 Å, and one Cu atom has moved 0.7 Å away from it. At a charge of −1, it has 1 Ge at 1.58 Å."]}, "run_times": {"this_property": ["Our DFT code, r²SCAN DFPT permittivity and Born charges with their ground state (12 atoms, 192 k-points, further k-points of its own for the field's response): 94 s on 16 vCPUs (AMD EPYC).", "Our DFT code, RPA@r²SCAN dielectric matrix at one q-point with its ground state (12 atoms, 3 k-points, 915 empty bands, 150 eV screening cutoff): 23 s on 16 vCPUs (AMD EPYC).", "Our DFT code, DD-RSH-CAM single point (12 atoms, 80 k-points): 1.7 min on 16 vCPUs (AMD EPYC).", "Our DFT code, DD-RSH-CAM's screened stand-in single point with band energies (12 atoms, 80 k-points, bands at 3 k-points): 3.8 min on 16 vCPUs (AMD EPYC).", "Our DFT code, r²SCAN single point (12 atoms, 36 k-points): 11 s on 4 vCPUs (AMD EPYC).", "Our DFT code, HSE06 single point with band energies (12 atoms, 80 k-points, bands at 3 k-points): 2.4 min on 16 vCPUs (AMD EPYC).", "Our DFT code, r²SCAN single point with band energies (12 atoms, 100 k-points, bands at 4 k-points): 19 s on 4 vCPUs (AMD EPYC).", "Our DFT code, r²SCAN DFPT permittivity and Born charges with their ground state (12 atoms, 36 k-points): 2.9 min on 16 vCPUs (AMD EPYC).", "Our DFT code, r²SCAN DFPT Γ-point phonons with their ground state (12 atoms, 36 k-points): 16 min on 16 vCPUs (AMD EPYC).", "pydefect, finite-size charge corrections, 18 runs: 2 to 4 s each on 4 vCPUs, summing to 54 s.", "Its runs, timed or not, include those on the perfect crystal, and the semilocal search for the defect's structures."]}}